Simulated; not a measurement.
{"formula": "La5Zn4", "space_group": "C2/m", "property": "magnetic ground state among collinear orders", "method": {"name": "r²SCAN", "program": "dft", "known_error": "On metals with no moment on V to Ni or in an f shell in our tests, it told rightly whether a magnet has a net moment or is an antiferromagnet in 4 of 7, gave moments to 7 of 18 that have no magnetic order, and made weak magnets' moments several times too large. Its competing phases and elements may have used any of our builds. Put on one zero, their energies agreed within 0.13 meV per atom in nine of ten, but about one magnetic run in fifty ended in another state."}, "notes": ["The moments are spins alone, and a site's is that within a sphere whose radius is about 0.4 of its atom's shortest bond.", "A label such as La2 counts that element's sites, in the structure's order."], "caution": "Some of these results are doubtful; see the notes after them.", "structure": {"cell": {"a": 12.639, "b": 3.956, "c": 11.078, "beta": 110.31}, "sites": [["La", "2a", 0, 0, 0], ["La", "4i", 0.1235, 0, 0.3882], ["La", "4i", 0.2395, 0, 0.8309], ["Zn", "4i", 0.4072, 0, 0.3984], ["Zn", "4i", 0.457, 0, 0.1875]], "relaxed_in": "r²SCAN", "starting_structure": "a calculated one from the Alexandria database"}, "values": {"magnetic_order": "antiferromagnetic", "kind_of_order_is_decided_in_this_method": true, "net_moment_μB_per_formula_unit": 0.0, "site_moments_μB": {"La2": [0.05, -0.05], "La3": [0.05, -0.05]}, "list_of_orders": [{"order": "the ground state's order (spins opposed in half of the La2–La2 pairs at 3.84 Å, half of the La3–La3 pairs at 4.16 Å, all of the La2–La3 pairs at 4.35 Å, none of the La3–La3 pairs at 6.40 Å and half of the La2–La3 pairs at 6.73 Å)", "energy_meV_per_magnetic_atom": -13.2}, {"order": "spins opposed in none of the La2–La2 pairs at 3.84 Å, none of the La3–La3 pairs at 4.16 Å, all of the La2–La3 pairs at 4.35 Å, all of the La3–La3 pairs at 6.40 Å and all of the La2–La3 pairs at 6.73 Å", "energy_meV_per_magnetic_atom": -10.5}, {"order": "spins opposed in none of the La3–La3 pairs at 4.16 Å and all at 6.40 Å", "energy_meV_per_magnetic_atom": -10.3}, {"order": "parallel spins (0.2 μB on only 2/5 of the La)", "energy_meV_per_magnetic_atom": 0}]}, "ground_state": {"method": "r²SCAN", "program": "dft", "energy_above_hull_meV_per_atom": 67}, "notes_on_the_results": {"notes": ["By their coarse meshes of k-points, the list's energies can be several meV off.", "Spins are opposed in half of the La2–La2 pairs at 3.84 Å and in all at 3.96 Å. The spins form (110) layers 1.4 to 2.4 Å apart, two up and two down. DFT often gives a metal weak moments that the real one lacks, so this one's may not be real.", "This is the lowest state found from 13 collinear starts. The list's distances and energies, per magnetic atom, are from rougher runs with fewer k-points, on the structure relaxed from parallel spins. With the two compared states relaxed and with the full k-points, this state lies 14.8 meV per magnetic atom below parallel spins. The list leaves out further states, from −9.7 up. The atoms that count as magnetic here are 4/5 of the La.", "In its magnetic order, a distortion strains the crystal by up to 0.2% and shifts atoms by up to 0.01 Å, which is averaged out in the structure that is given."]}}